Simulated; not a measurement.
{"formula": "La2AgGaS5", "space_group": "Cmc2_1", "property": "band gap", "method": {"name": "HSE06, without phonons or spin–orbit coupling, but for the values that name the coupling", "program": "dft", "known_error": "In our tests on 80 compounds of Cu or Ag, HSE06 missed the measured gap by 0.35 eV on average, and was usually too narrow."}, "notes": ["HSE06's band edges were sought on its k-mesh, at points where the ground state's bands lie at or near their edges, and where its own levels pointed to a narrower gap. So a place that symmetry doesn't fix is usually taken from those bands, and is only rough.", "Coordinates of k are in the reciprocal axes of the conventional cell."], "values": {"band_gap_eV": 2.14, "gap_type": "indirect", "valence_top_at": "zone-boundary point k = (0, 1, 0.5)", "conduction_bottom_at": "Γ", "least_direct_gap_eV": 2.19, "least_direct_gap_at": "near k = (0, 1, 0.26)", "band_gap_with_spin_orbit_eV": 2.12}, "structure": {"cell": {"a": 3.954, "b": 17.635, "c": 11.471}, "sites": [["Ag", "4a", 0, 0.2261, 0], ["La", "4a", 0, 0.1215, 0.34], ["La", "4a", 0, 0.128, 0.7231], ["Ga", "4a", 0, 0.4341, 0.5735], ["S", "4a", 0, 0.0409, 0.9701], ["S", "4a", 0, 0.2916, 0.3473], ["S", "4a", 0, 0.3194, 0.6642], ["S", "4a", 0, 0.3674, 0.0266], ["S", "4a", 0, 0.4982, 0.7475]], "relaxed_in": "r²SCAN", "starting_structure": "a calculated one from the Alexandria database"}, "ground_state": {"method": "r²SCAN", "program": "dft", "energy_above_hull_meV_per_atom": 42, "band_gap_eV": 1.51, "magnetic_order": "none"}, "notes_on_the_results": {"notes": ["The gap with spin–orbit coupling is HSE06's, less the 0.02 eV that the coupling takes from the gap in r²SCAN on this structure."]}, "run_times": {"this_property": ["HSE06 single point with band energies (18 atoms, 24 k-points, bands at 6 k-points): 74 s on 16 vCPUs (AMD EPYC).", "r²SCAN+SOC single point with band energies (18 atoms, 24 k-points, with a search for the band edges over many further k-points): 2.1 min on 16 vCPUs (AMD EPYC).", "Together these used 54 vCPU-minutes.", "Of these, the runs added for a study of the band edges with spin–orbit coupling (methods run: r²SCAN+SOC) used 34 vCPU-minutes.", "A calculation may also rest on runs that weren't added for it."]}}